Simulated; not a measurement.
{"series": "Ions by the loss of H from GeHClₙ, in the gas", "what_changes": "the number of Cl ligands, n", "about": "These values are gathered from the members' own records, and the series may have further members that aren't given here. A pair of members is compared in the methods that have both. The methods disagree on it if two put it in opposite orders, each by more than any stated margin, and it's otherwise too close to tell if one is within that margin. Signs are counted likewise. A percentage is null where the mean size is within the margin. Agreement between methods doesn't show that they're right.", "quantities": [{"quantity": "the threshold at 0 K of dissociative attachment, with the electron on what is lost, in eV", "methods_and_checks": ["A threshold is the least energy that an electron has to bring for the parts at rest, with no barrier or resonance calculated, and a negative one means that the step gives out energy. Single points in PySCF, in a triple-zeta basis with diffuse functions (quadruple zeta for CCSD(T)), on ωB97X-D3(BJ) structures, with a shared spin–orbit shift and, unless the value is vertical, zero-point energy. A member may never have been made. Each ion has the lowest form that any start reached. Other isomers weren't searched for, and may lie lower. Thresholds of attachment aren't checked against measurements."], "members": [{"member": "e⁻ + GeH → Ge + H⁻", "note": "One determinant may give only part of the spin–orbit lowering of the free Ge, so thresholds that produce it may be too high.", "ωB97M-V": 2.04, "PBE0-D3(BJ)": 2.15, "r²SCAN-D4": 2.13, "B2GP-PLYP-D3(BJ)": 2.23, "CCSD(T)": 2.07}, {"member": "e⁻ + GeHCl → GeCl + H⁻", "ωB97M-V": 2.01, "PBE0-D3(BJ)": 2.09, "r²SCAN-D4": 2.04, "B2GP-PLYP-D3(BJ)": 2.19, "CCSD(T)": 2.08}, {"member": "e⁻ + GeHCl2 → GeCl2 + H⁻", "ωB97M-V": 0.47, "PBE0-D3(BJ)": 0.71, "r²SCAN-D4": 0.72, "B2GP-PLYP-D3(BJ)": 0.73, "CCSD(T)": 0.57}], "agreement": {"margin": 0.05, "all methods": {"on_each_member's_sign": {"agree": 3, "disagree": 0}, "on_each_pair's_order": {"agree": 2, "disagree": 0, "too_close_to_tell": 1}}, "PBE0-D3(BJ) against ωB97M-V": {"on_each_member's_sign": {"agree": 3, "disagree": 0}, "on_each_pair's_order": {"agree": 2, "disagree": 0, "too_close_to_tell": 1}, "mean_difference": 0.143, "mean_absolute_difference_as_percent_of_the_mean_size": 9.5, "mean_absolute_difference_in_changes_between_members_as_percent_of_their_mean_size": 10.2}, "r²SCAN-D4 against ωB97M-V": {"on_each_member's_sign": {"agree": 3, "disagree": 0}, "on_each_pair's_order": {"agree": 2, "disagree": 0, "too_close_to_tell": 1}, "mean_difference": 0.123, "mean_absolute_difference_as_percent_of_the_mean_size": 8.2, "mean_absolute_difference_in_changes_between_members_as_percent_of_their_mean_size": 14.0}, "B2GP-PLYP-D3(BJ) against ωB97M-V": {"on_each_member's_sign": {"agree": 3, "disagree": 0}, "on_each_pair's_order": {"agree": 2, "disagree": 0, "too_close_to_tell": 1}, "mean_difference": 0.21, "mean_absolute_difference_as_percent_of_the_mean_size": 13.9, "mean_absolute_difference_in_changes_between_members_as_percent_of_their_mean_size": 5.1}, "CCSD(T) against ωB97M-V": {"on_each_member's_sign": {"agree": 3, "disagree": 0}, "on_each_pair's_order": {"agree": 2, "disagree": 0, "too_close_to_tell": 1}, "mean_difference": 0.0667, "mean_absolute_difference_as_percent_of_the_mean_size": 4.4, "mean_absolute_difference_in_changes_between_members_as_percent_of_their_mean_size": 4.5}}}, {"quantity": "the threshold at 0 K of dissociative ionisation, in eV", "methods_and_checks": ["A threshold is the least energy that an electron has to bring for the parts at rest, with no barrier or resonance calculated, and a negative one means that the step gives out energy. Single points in PySCF, in a triple-zeta basis with diffuse functions (quadruple zeta for CCSD(T)), on ωB97X-D3(BJ) structures, with a shared spin–orbit shift and, unless the value is vertical, zero-point energy. A member may never have been made. Each ion has the lowest form that any start reached. Other isomers weren't searched for, and may lie lower. The check that follows covers only the members that are marked as within it. On 16 measured thresholds of dissociative ionisation (of halomethanes, three hydrides and three carbonyls), ωB97M-V is off by a mean of 0.25 eV (2.1%), which passes the limit of 3% that was set beforehand, as do its trends."], "members": [{"member": "e⁻ + GeH → Ge⁺ + H + 2 e⁻", "ωB97M-V": 10.46, "PBE0-D3(BJ)": 10.56, "r²SCAN-D4": 10.76, "B2GP-PLYP-D3(BJ)": 10.45, "CCSD(T)": 10.59}, {"member": "e⁻ + GeHCl → GeCl⁺ + H + 2 e⁻", "ωB97M-V": 10.08, "PBE0-D3(BJ)": 10.1, "r²SCAN-D4": 10.19, "B2GP-PLYP-D3(BJ)": 10.04, "CCSD(T)": 10.17}, {"member": "e⁻ + GeHCl2 → GeCl2⁺ + H + 2 e⁻", "ωB97M-V": 11.36, "PBE0-D3(BJ)": 11.32, "r²SCAN-D4": 11.4, "B2GP-PLYP-D3(BJ)": 11.32, "CCSD(T)": 11.45}], "agreement": {"margin": 0.05, "all methods": {"on_each_member's_sign": {"agree": 3, "disagree": 0}, "on_each_pair's_order": {"agree": 3, "disagree": 0}}, "PBE0-D3(BJ) against ωB97M-V": {"on_each_member's_sign": {"agree": 3, "disagree": 0}, "on_each_pair's_order": {"agree": 3, "disagree": 0}, "mean_difference": 0.0267, "mean_absolute_difference_as_percent_of_the_mean_size": 0.5, "mean_absolute_difference_in_changes_between_members_as_percent_of_their_mean_size": 10.9}, "r²SCAN-D4 against ωB97M-V": {"on_each_member's_sign": {"agree": 3, "disagree": 0}, "on_each_pair's_order": {"agree": 3, "disagree": 0}, "mean_difference": 0.15, "mean_absolute_difference_as_percent_of_the_mean_size": 1.4, "mean_absolute_difference_in_changes_between_members_as_percent_of_their_mean_size": 20.3}, "B2GP-PLYP-D3(BJ) against ωB97M-V": {"on_each_member's_sign": {"agree": 3, "disagree": 0}, "on_each_pair's_order": {"agree": 3, "disagree": 0}, "mean_difference": -0.03, "mean_absolute_difference_as_percent_of_the_mean_size": 0.3, "mean_absolute_difference_in_changes_between_members_as_percent_of_their_mean_size": 2.3}, "CCSD(T) against ωB97M-V": {"on_each_member's_sign": {"agree": 3, "disagree": 0}, "on_each_pair's_order": {"agree": 3, "disagree": 0}, "mean_difference": 0.103, "mean_absolute_difference_as_percent_of_the_mean_size": 1.0, "mean_absolute_difference_in_changes_between_members_as_percent_of_their_mean_size": 3.1}}}, {"quantity": "the threshold at 0 K of dissociative attachment, with the electron on what remains, in eV", "methods_and_checks": ["A threshold is the least energy that an electron has to bring for the parts at rest, with no barrier or resonance calculated, and a negative one means that the step gives out energy. Single points in PySCF, in a triple-zeta basis with diffuse functions (quadruple zeta for CCSD(T)), on ωB97X-D3(BJ) structures, with a shared spin–orbit shift and, unless the value is vertical, zero-point energy. A member may never have been made. Each ion has the lowest form that any start reached. Other isomers weren't searched for, and may lie lower. Thresholds of attachment aren't checked against measurements."], "members": [{"member": "e⁻ + GeH → Ge⁻ + H", "ωB97M-V": 1.65, "PBE0-D3(BJ)": 1.42, "r²SCAN-D4": 1.37, "B2GP-PLYP-D3(BJ)": 1.58, "CCSD(T)": 1.52}, {"member": "e⁻ + GeHCl → GeCl⁻ + H", "ωB97M-V": 1.55, "PBE0-D3(BJ)": 1.35, "r²SCAN-D4": 1.32, "B2GP-PLYP-D3(BJ)": 1.46, "CCSD(T)": 1.5}, {"member": "e⁻ + GeHCl2 → GeCl2⁻ + H", "ωB97M-V": -0.19, "PBE0-D3(BJ)": -0.18, "r²SCAN-D4": -0.12, "B2GP-PLYP-D3(BJ)": -0.19, "CCSD(T)": -0.14}], "agreement": {"margin": 0.05, "all methods": {"on_each_member's_sign": {"agree": 3, "disagree": 0}, "on_each_pair's_order": {"agree": 2, "disagree": 0, "too_close_to_tell": 1}}, "PBE0-D3(BJ) against ωB97M-V": {"on_each_member's_sign": {"agree": 3, "disagree": 0}, "on_each_pair's_order": {"agree": 3, "disagree": 0}, "mean_difference": -0.14, "mean_absolute_difference_as_percent_of_the_mean_size": 13.0, "mean_absolute_difference_in_changes_between_members_as_percent_of_their_mean_size": 13.0}, "r²SCAN-D4 against ωB97M-V": {"on_each_member's_sign": {"agree": 3, "disagree": 0}, "on_each_pair's_order": {"agree": 2, "disagree": 0, "too_close_to_tell": 1}, "mean_difference": -0.147, "mean_absolute_difference_as_percent_of_the_mean_size": 17.1, "mean_absolute_difference_in_changes_between_members_as_percent_of_their_mean_size": 19.0}, "B2GP-PLYP-D3(BJ) against ωB97M-V": {"on_each_member's_sign": {"agree": 3, "disagree": 0}, "on_each_pair's_order": {"agree": 3, "disagree": 0}, "mean_difference": -0.0533, "mean_absolute_difference_as_percent_of_the_mean_size": 4.7, "mean_absolute_difference_in_changes_between_members_as_percent_of_their_mean_size": 4.9}, "CCSD(T) against ωB97M-V": {"on_each_member's_sign": {"agree": 3, "disagree": 0}, "on_each_pair's_order": {"agree": 2, "disagree": 0, "too_close_to_tell": 1}, "mean_difference": -0.0433, "mean_absolute_difference_as_percent_of_the_mean_size": 6.8, "mean_absolute_difference_in_changes_between_members_as_percent_of_their_mean_size": 9.8}}}]}